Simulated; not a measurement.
{"formula": "CrCo2Pd6", "space_group": "Fmmm", "property": "electric field gradients and quadrupole couplings", "method": {"name": "r²SCAN", "program": "our DFT code", "known_error": "In our tests on 74 crystals, none a known magnet or with a U, 83 quadrupole couplings lay typically 10% from the measured ones, but small ones can be far off, and in four salts with nearly degenerate d orbitals Fe's Mössbauer splittings were mostly 1.6 to 3 times too large."}, "notes": ["The gradients are for atoms at rest. Vzz is the tensor's principal value of largest size. A coupling is the size of eQVzz/h, for the isotope's tabulated quadrupole moment Q (Stone, IAEA, INDC(NDS)-0833, 2021). A site's number counts its element's sites in the structure's order.", "The gradients are those of the magnetic state, whose order, uneven filling of the orbitals or slight distortion can give a site a gradient or an asymmetry that the structure's symmetry forbids. Where it makes a site's atoms differ, the largest is given. An NQR line leaves out the hyperfine field of that order, which would split it.", "The remaining notes are on the crystal's structure and ground state.", "r²SCAN puts the magnetic metals Cr, Fe and Co too low in energy beside many of their compounds, so one that has been made can seem unstable, most of all where that element is among its competing phases.", "r²SCAN can give a metal moments that are too large, or that the real one lacks, and can choose the wrong order."], "caution": "Some of these results are doubtful; see the notes after them.", "structure": {"cell": {"a": 3.872, "b": 11.254, "c": 11.66}, "sites": [["Cr", "4a", 0, 0, 0], ["Co", "8i", 0, 0, 0.3305], ["Pd", "8h", 0, 0.3411, 0], ["Pd", "16m", 0, 0.1581, 0.1675]], "relaxed_in": "r²SCAN", "starting_structure": "a calculated one from the Alexandria database"}, "values": {"sites": {"Cr": {"Vzz_1e21_V_per_m2": 0.48, "asymmetry": 0.02, "isotope": "53Cr", "quadrupole_coupling_size_MHz": 1.73, "highest_NQR_line_MHz": 0.867}, "Co": {"Vzz_1e21_V_per_m2": -3.72, "asymmetry": 0.41, "Vzz_axis": "along b", "isotope": "59Co", "quadrupole_coupling_size_MHz": 37.8, "highest_NQR_line_MHz": 7.96}, "Pd1": {"Vzz_1e21_V_per_m2": -3.53, "asymmetry": 0.95, "isotope": "105Pd", "quadrupole_coupling_size_MHz": 56.3, "highest_NQR_line_MHz": 15.0}, "Pd2": {"Vzz_1e21_V_per_m2": 3.14, "asymmetry": 0.4, "isotope": "105Pd", "quadrupole_coupling_size_MHz": 50.0, "highest_NQR_line_MHz": 14.6}}}, "ground_state": {"method": "r²SCAN", "program": "our DFT code", "energy_above_hull_meV_per_atom": 16, "magnetic_order": "ferrimagnetic"}, "notes_on_the_results": {"notes": ["By Löwdin's projections, Co's d orbitals hold 7.56 electrons, and dxy + dx²−y² − (dxz + dyz)/2 − dz² is −0.09, with z along the axis of Vzz. These counts move charge from anions to cations, so they compare only between sites with like neighbours, and to about 0.03 electron. A positive imbalance makes Vzz more positive, but uneven p orbitals, which aren't counted, often outweigh it.", "The gradient at Pd1 and Pd2 is what is left of large parts that cancel. In our repeats of gradients over 0.3 × 10²¹ V/m² that passed our other checks, our DFT code's and VASP's sizes differed by over a quarter at 3 of 36 sites of Pd and 12 of 55 of Pt.", "At Cr, Pd1 and Pd2, a coarser mesh of k-points may change the gradient by up to a quarter, or by 0.04 × 10²¹ V/m² where it is small.", "Where the asymmetry is near 1, Vzz's sign and axis say little."]}, "run_times": {"this_property": ["Our DFT code, r²SCAN single point with electric field gradients, 2 runs (9 atoms, spin-polarised): 89 s (1,536 k-points) and 2.7 min (3,000 k-points) on 16 vCPUs (AMD EPYC).", "Our DFT code, r²SCAN single point (9 atoms, 648 k-points, spin-polarised): 52 s on 16 vCPUs (AMD EPYC).", "Together these used 81 vCPU-minutes."]}}